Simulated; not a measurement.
{"material": "amorphous Nd₀.₇Ta₀.₃O₁.₈ on GaN", "family": "amorphous insulators on GaN and silicon carbide", "design": {"channel": "GaN", "host": "Nd", "guest": "Ta", "share": 0.3, "nitrogen": 0}, "what": "one periodic stack of amorphous Nd₀.₇Ta₀.₃O₁.₈ and GaN(0001), with two interfaces", "formula": "Ga120Nd25Ta11H18N120O74", "method": "Quenched from the melt with the learned potential PET-MAD, and partly relaxed in r²SCAN (our DFT code) with the channel's inner planes held. The barriers use this stack's line-up, HSE06 edges for the channel, and dielectric-dependent PBE0 edges for the vibrating glass. The channel is two mirrored halves, whose backs are capped with hydrogen and face each other across a gap.", "check_against_measurements": {"summary": "Barriers for holes were compared with 18 photoemission values from three groups, mostly of simple oxides on GaN. A change of insulator within one group's values was 0.63 eV off, against 1.03 eV for predicting no change, but among the metal oxides alone it was hardly better than predicting no change. Barriers for electrons failed the same check (1.6 eV off, no better than no change), and oxynitrides, the interface's own dipole and the other properties are unchecked.", "properties": {"barrier for holes": {"bar": "missed, with an error in a change of 0.63 eV, where 0.5 was allowed and predicting no change gives 1.03", "least_change_taken_as_resolved": "0.65 eV"}}, "failed": {"barrier for electrons": "an error in a change of 1.63 eV, against a bar of 0.50 and 1.60 for predicting no change"}}, "caveats": ["The learned potential treated Nd as La. DFT has Nd with its 4f shell in the core, so the edges leave out any 4f levels.", "The hybrid's gaps of these glasses can miss those of real films by about 2 eV either way. Silica's is 9.9 eV against a measured 8.9 (Afanas'ev and Stesmans, 2000), and MgO's barriers on GaN are 2.3 eV for holes and 0.1 for electrons, against a measured 1.2 and 2.8 (Supardan and colleagues, 2019)."], "caution": "Some of these results are doubtful; see the notes after them.", "quench_ps": 14.1, "barriers_ev": {"electrons": 2.104, "holes": 0.279}, "r2scan_gap_at_one_k_point_ev": 2.27, "largest_force_left_ev_angstrom": 0.276, "structure_from_learned_potential": {"lattice_angstrom": [[9.567, 5.524, 0.0], [-9.567, 5.524, 0.0], [0.0, 0.0, 46.62]], "sites_fractional": [["Ga", 0.0039, 0.5008, 0.6], ["Ga", 0.1667, 0.8314, 0.6012], ["Ga", 0.9957, 0.9931, 0.6024], ["Ga", 0.1681, 0.3302, 0.5994], ["Ga", 0.3332, 0.6704, 0.6047], ["Ga", 0.3346, 0.1662, 0.6001], ["Ga", 0.5006, 0.5031, 0.5891], ["Ga", 0.6656, 0.8328, 0.6044], ["Ga", 0.4976, 0.9986, 0.6013], ["Ga", 0.6683, 0.3306, 0.6026], ["Ga", 0.8292, 0.6603, 0.6028], ["Ga", 0.8344, 0.1686, 0.6025], ["N", 0.1697, 0.6666, 0.5871], ["N", 0.3322, 0.9993, 0.5873], ["N", 0.1648, 0.162, 0.5879], ["N", 0.3316, 0.5024, 0.588], ["N", 0.4999, 0.8321, 0.589], ["N", 0.5026, 0.3348, 0.5868], ["N", 0.6689, 0.671, 0.5868], ["N", 0.8313, 0.9996, 0.5894], ["N", 0.667, 0.1652, 0.5883], ["N", 0.8334, 0.4963, 0.5885], ["N", 0.9962, 0.8267, 0.5884], ["N", 0.002, 0.3319, 0.5874], ["Ga", 0.1675, 0.6671, 0.5459], ["Ga", 0.3331, 0.9989, 0.5457], ["Ga", 0.1658, 0.165, 0.5459], ["Ga", 0.3295, 0.5011, 0.5448], ["Ga", 0.5001, 0.8329, 0.547], ["Ga", 0.5007, 0.3302, 0.5444], ["Ga", 0.6713, 0.6718, 0.5447], ["Ga", 0.833, 0.0002, 0.5469], ["Ga", 0.667, 0.1662, 0.5463], ["Ga", 0.8333, 0.4996, 0.5463], ["Ga", 0.9999, 0.8325, 0.5465], ["Ga", 0.9991, 0.3327, 0.5457], ["N", 0.0, 0.5, 0.5324], ["N", 0.1667, 0.8333, 0.5324], ["N", 0.0, 0.0, 0.5324], ["N", 0.1667, 0.3333, 0.5324], ["N", 0.3333, 0.6667, 0.5324], ["N", 0.3333, 0.1667, 0.5324], ["N", 0.5, 0.5, 0.5324], ["N", 0.6667, 0.8333, 0.5324], ["N", 0.5, 0.0, 0.5324], ["N", 0.6667, 0.3333, 0.5324], ["N", 0.8333, 0.6667, 0.5324], ["N", 0.8333, 0.1667, 0.5324], ["Ga", 0.0, 0.5, 0.4904], ["Ga", 0.1667, 0.8333, 0.4904], ["Ga", 0.0, 0.0, 0.4904], ["Ga", 0.1667, 0.3333, 0.4904], ["Ga", 0.3333, 0.6667, 0.4904], ["Ga", 0.3333, 0.1667, 0.4904], ["Ga", 0.5, 0.5, 0.4904], ["Ga", 0.6667, 0.8333, 0.4904], ["Ga", 0.5, 0.0, 0.4904], ["Ga", 0.6667, 0.3333, 0.4904], ["Ga", 0.8333, 0.6667, 0.4904], ["Ga", 0.8333, 0.1667, 0.4904], ["N", 0.1667, 0.6667, 0.4767], ["N", 0.3333, 1.0, 0.4767], ["N", 0.1667, 0.1667, 0.4767], ["N", 0.3333, 0.5, 0.4767], ["N", 0.5, 0.8333, 0.4767], ["N", 0.5, 0.3333, 0.4767], ["N", 0.6667, 0.6667, 0.4767], ["N", 0.8333, 1.0, 0.4767], ["N", 0.6667, 0.1667, 0.4767], ["N", 0.8333, 0.5, 0.4767], ["N", 0.0, 0.8333, 0.4767], ["N", 1.0, 0.3333, 0.4767], ["Ga", 0.1667, 0.6667, 0.4347], ["Ga", 0.3333, 1.0, 0.4347], ["Ga", 0.1667, 0.1667, 0.4347], ["Ga", 0.3333, 0.5, 0.4347], ["Ga", 0.5, 0.8333, 0.4347], ["Ga", 0.5, 0.3333, 0.4347], ["Ga", 0.6667, 0.6667, 0.4347], ["Ga", 0.8333, 1.0, 0.4347], ["Ga", 0.6667, 0.1667, 0.4347], ["Ga", 0.8333, 0.5, 0.4347], ["Ga", 0.0, 0.8333, 0.4347], ["Ga", 1.0, 0.3333, 0.4347], ["N", 0.0, 0.5, 0.421], ["N", 0.1667, 0.8333, 0.421], ["N", 0.0, 0.0, 0.421], ["N", 0.1667, 0.3333, 0.421], ["N", 0.3333, 0.6667, 0.421], ["N", 0.3333, 0.1667, 0.421], ["N", 0.5, 0.5, 0.421], ["N", 0.6667, 0.8333, 0.421], ["N", 0.5, 0.0, 0.421], ["N", 0.6667, 0.3333, 0.421], ["N", 0.8333, 0.6667, 0.421], ["N", 0.8333, 0.1667, 0.421], ["Ga", 0.0, 0.5, 0.379], ["Ga", 0.1667, 0.8333, 0.379], ["Ga", 0.0, 0.0, 0.379], ["Ga", 0.1667, 0.3333, 0.379], ["Ga", 0.3333, 0.6667, 0.379], ["Ga", 0.3333, 0.1667, 0.379], ["Ga", 0.5, 0.5, 0.379], ["Ga", 0.6667, 0.8333, 0.379], ["Ga", 0.5, 0.0, 0.379], ["Ga", 0.6667, 0.3333, 0.379], ["Ga", 0.8333, 0.6667, 0.379], ["Ga", 0.8333, 0.1667, 0.379], ["N", 0.1667, 0.6667, 0.3653], ["N", 0.3333, 1.0, 0.3653], ["N", 0.1667, 0.1667, 0.3653], ["N", 0.3333, 0.5, 0.3653], ["N", 0.5, 0.8333, 0.3653], ["N", 0.5, 0.3333, 0.3653], ["N", 0.6667, 0.6667, 0.3653], ["N", 0.8333, 1.0, 0.3653], ["N", 0.6667, 0.1667, 0.3653], ["N", 0.8333, 0.5, 0.3653], ["N", 0.0, 0.8333, 0.3653], ["N", 1.0, 0.3333, 0.3653], ["H", 0.3333, 1.0, 0.3434], ["H", 0.1667, 0.1667, 0.3434], ["H", 0.3333, 0.5, 0.3434], ["H", 0.5, 0.8333, 0.3434], ["H", 0.6667, 0.6667, 0.3434], ["H", 0.6667, 0.1667, 0.3434], ["H", 0.8333, 0.5, 0.3434], ["H", 0.0, 0.8333, 0.3434], ["H", 1.0, 0.3333, 0.3434], ["Ga", 0.9958, 0.4932, 0.9996], ["Ga", 0.1696, 0.826, 0.0011], ["Ga", 0.0007, 0.9964, 0.009], ["Ga", 0.167, 0.3359, 0.0017], ["Ga", 0.3318, 0.6635, 0.9992], ["Ga", 0.3185, 0.1546, 0.9995], ["Ga", 0.4982, 0.4941, 0.0086], ["Ga", 0.6654, 0.8205, 0.9985], ["Ga", 0.5055, 0.9997, 0.998], ["Ga", 0.6634, 0.3346, 0.9987], ["Ga", 0.84, 0.6636, 0.9999], ["Ga", 0.8368, 0.1616, 0.9972], ["N", 0.1653, 0.6575, 0.0145], ["N", 0.3363, 0.9966, 0.0131], ["N", 0.163, 0.168, 0.0159], ["N", 0.3347, 0.5005, 0.015], ["N", 0.502, 0.8301, 0.0123], ["N", 0.4896, 0.3217, 0.0135], ["N", 0.67, 0.6588, 0.0144], ["N", 0.8289, 0.9913, 0.0132], ["N", 0.6708, 0.1679, 0.0117], ["N", 0.831, 0.496, 0.0143], ["N", 0.0038, 0.8306, 0.0147], ["N", 0.9972, 0.3282, 0.0137], ["Ga", 0.1663, 0.6646, 0.0559], ["Ga", 0.3345, 0.9994, 0.0553], ["Ga", 0.1684, 0.1689, 0.0575], ["Ga", 0.332, 0.5008, 0.0571], ["Ga", 0.4998, 0.8332, 0.0548], ["Ga", 0.4993, 0.3297, 0.0564], ["Ga", 0.6692, 0.668, 0.0567], ["Ga", 0.8306, 0.9998, 0.0562], ["Ga", 0.6674, 0.1668, 0.0545], ["Ga", 0.8332, 0.499, 0.0557], ["Ga", 0.0006, 0.8309, 0.0571], ["Ga", 0.9986, 0.3327, 0.0555], ["N", 0.0, 0.5, 0.0694], ["N", 0.1667, 0.8333, 0.0694], ["N", 0.0, 0.0, 0.0694], ["N", 0.1667, 0.3333, 0.0694], ["N", 0.3333, 0.6667, 0.0694], ["N", 0.3333, 0.1667, 0.0694], ["N", 0.5, 0.5, 0.0694], ["N", 0.6667, 0.8333, 0.0694], ["N", 0.5, 0.0, 0.0694], ["N", 0.6667, 0.3333, 0.0694], ["N", 0.8333, 0.6667, 0.0694], ["N", 0.8333, 0.1667, 0.0694], ["Ga", 0.0, 0.5, 0.1114], ["Ga", 0.1667, 0.8333, 0.1114], ["Ga", 0.0, 0.0, 0.1114], ["Ga", 0.1667, 0.3333, 0.1114], ["Ga", 0.3333, 0.6667, 0.1114], ["Ga", 0.3333, 0.1667, 0.1114], ["Ga", 0.5, 0.5, 0.1114], ["Ga", 0.6667, 0.8333, 0.1114], ["Ga", 0.5, 0.0, 0.1114], ["Ga", 0.6667, 0.3333, 0.1114], ["Ga", 0.8333, 0.6667, 0.1114], ["Ga", 0.8333, 0.1667, 0.1114], ["N", 0.1667, 0.6667, 0.1252], ["N", 0.3333, 1.0, 0.1252], ["N", 0.1667, 0.1667, 0.1252], ["N", 0.3333, 0.5, 0.1252], ["N", 0.5, 0.8333, 0.1252], ["N", 0.5, 0.3333, 0.1252], ["N", 0.6667, 0.6667, 0.1252], ["N", 0.8333, 1.0, 0.1252], ["N", 0.6667, 0.1667, 0.1252], ["N", 0.8333, 0.5, 0.1252], ["N", 0.0, 0.8333, 0.1252], ["N", 1.0, 0.3333, 0.1252], ["Ga", 0.1667, 0.6667, 0.1671], ["Ga", 0.3333, 1.0, 0.1671], ["Ga", 0.1667, 0.1667, 0.1671], ["Ga", 0.3333, 0.5, 0.1671], ["Ga", 0.5, 0.8333, 0.1671], ["Ga", 0.5, 0.3333, 0.1671], ["Ga", 0.6667, 0.6667, 0.1671], ["Ga", 0.8333, 1.0, 0.1671], ["Ga", 0.6667, 0.1667, 0.1671], ["Ga", 0.8333, 0.5, 0.1671], ["Ga", 0.0, 0.8333, 0.1671], ["Ga", 1.0, 0.3333, 0.1671], ["N", 0.0, 0.5, 0.1809], ["N", 0.1667, 0.8333, 0.1809], ["N", 0.0, 0.0, 0.1809], ["N", 0.1667, 0.3333, 0.1809], ["N", 0.3333, 0.6667, 0.1809], ["N", 0.3333, 0.1667, 0.1809], ["N", 0.5, 0.5, 0.1809], ["N", 0.6667, 0.8333, 0.1809], ["N", 0.5, 0.0, 0.1809], ["N", 0.6667, 0.3333, 0.1809], ["N", 0.8333, 0.6667, 0.1809], ["N", 0.8333, 0.1667, 0.1809], ["Ga", 0.0, 0.5, 0.2228], ["Ga", 0.1667, 0.8333, 0.2228], ["Ga", 0.0, 0.0, 0.2228], ["Ga", 0.1667, 0.3333, 0.2228], ["Ga", 0.3333, 0.6667, 0.2228], ["Ga", 0.3333, 0.1667, 0.2228], ["Ga", 0.5, 0.5, 0.2228], ["Ga", 0.6667, 0.8333, 0.2228], ["Ga", 0.5, 0.0, 0.2228], ["Ga", 0.6667, 0.3333, 0.2228], ["Ga", 0.8333, 0.6667, 0.2228], ["Ga", 0.8333, 0.1667, 0.2228], ["N", 0.1667, 0.6667, 0.2366], ["N", 0.3333, 1.0, 0.2366], ["N", 0.1667, 0.1667, 0.2366], ["N", 0.3333, 0.5, 0.2366], ["N", 0.5, 0.8333, 0.2366], ["N", 0.5, 0.3333, 0.2366], ["N", 0.6667, 0.6667, 0.2366], ["N", 0.8333, 1.0, 0.2366], ["N", 0.6667, 0.1667, 0.2366], ["N", 0.8333, 0.5, 0.2366], ["N", 0.0, 0.8333, 0.2366], ["N", 1.0, 0.3333, 0.2366], ["H", 0.3333, 1.0, 0.2584], ["H", 0.1667, 0.1667, 0.2584], ["H", 0.3333, 0.5, 0.2584], ["H", 0.5, 0.8333, 0.2584], ["H", 0.6667, 0.6667, 0.2584], ["H", 0.6667, 0.1667, 0.2584], ["H", 0.8333, 0.5, 0.2584], ["H", 0.0, 0.8333, 0.2584], ["H", 1.0, 0.3333, 0.2584], ["O", 0.1788, 0.3301, 0.6403], ["Nd", 0.0054, 0.2581, 0.8657], ["O", 0.6498, 0.7691, 0.8407], ["O", 0.8556, 0.1465, 0.9583], ["O", 0.6317, 0.3151, 0.6413], ["O", 0.2842, 0.5278, 0.7849], ["Nd", 0.8406, 0.4813, 0.8633], ["O", 0.2847, 0.746, 0.6976], ["O", 0.846, 0.5309, 0.9138], ["O", 0.8026, 0.2698, 0.884], ["Nd", 0.6269, 0.3861, 0.7982], ["O", 0.0355, 0.5027, 0.6392], ["O", 0.4908, 0.0085, 0.6407], ["Nd", 0.5363, 0.8661, 0.6766], ["O", 0.1107, 0.3331, 0.9111], ["O", 0.3585, 0.6373, 0.8993], ["O", 0.6073, 0.1149, 0.7583], ["O", 0.785, 0.9131, 0.7847], ["O", 0.6097, 0.6156, 0.6942], ["Nd", 0.2584, 0.5562, 0.7349], ["Ta", 0.0335, 0.3356, 0.6603], ["O", 0.3102, 0.9772, 0.7488], ["Ta", 0.6404, 0.5642, 0.7346], ["Nd", 0.7934, 0.1897, 0.7172], ["Nd", 0.8428, 0.7929, 0.676], ["O", 0.438, 0.7946, 0.7558], ["O", 0.2474, 0.1303, 0.9044], ["Nd", 0.0591, 0.1294, 0.9367], ["O", 0.6642, 0.6264, 0.7733], ["O", 0.1664, 0.7891, 0.9629], ["O", 0.1801, 0.1392, 0.7608], ["O", 0.5162, 0.1791, 0.9042], ["O", 0.0992, 0.4807, 0.6892], ["Ta", 0.2243, 0.6805, 0.8744], ["O", 0.3292, 0.6737, 0.6442], ["O", 0.649, 0.403, 0.7429], ["O", 0.9131, 0.1858, 0.7543], ["O", 0.5823, 0.4327, 0.8804], ["Nd", 0.1259, 0.9377, 0.8682], ["O", 0.107, 0.7304, 0.8522], ["O", 0.6462, 0.3626, 0.9605], ["O", 0.3325, 0.8733, 0.8866], ["O", 0.011, 0.6813, 0.6837], ["O", 0.5467, 0.9494, 0.8065], ["Nd", 0.9266, 0.9855, 0.7427], ["Nd", 0.5812, 0.0756, 0.8597], ["O", 0.3986, 0.1884, 0.7881], ["Nd", 0.5407, 0.8285, 0.9303], ["O", 0.8297, 0.711, 0.7264], ["Nd", 0.0902, 0.7742, 0.7284], ["Nd", 0.1618, 0.1141, 0.671], ["O", 0.1203, 0.0299, 0.8193], ["O", 0.0435, 0.3157, 0.8156], ["O", 0.2327, 0.0985, 0.9643], ["Ta", 0.4498, 0.9524, 0.7726], ["Ta", 0.7756, 0.8944, 0.8721], ["O", 0.0611, 0.4908, 0.8611], ["Nd", 0.3194, 0.9932, 0.9331], ["Nd", 0.7577, 0.2701, 0.9323], ["O", 0.5915, 0.1037, 0.6912], ["Nd", 0.8008, 0.1301, 0.7981], ["O", 0.7452, 0.9639, 0.7069], ["Nd", 0.5455, 0.4759, 0.6554], ["Nd", 0.2571, 0.3199, 0.8054], ["O", 0.105, 0.6006, 0.7565], ["Nd", 0.1137, 0.5685, 0.8071], ["Ta", 0.2555, 0.4909, 0.931], ["O", 0.8626, 0.2137, 0.6417], ["O", 0.8515, 0.5591, 0.8146], ["O", 0.2975, 0.3231, 0.8614], ["O", 0.515, 0.0025, 0.9582], ["O", 0.3284, 0.0576, 0.6889], ["O", 0.3335, 0.6409, 0.9598], ["O", 0.1756, 0.8121, 0.6398], ["O", 0.9491, 0.0297, 0.8921], ["O", 0.1848, 0.3507, 0.9628], ["Nd", 0.5244, 0.7096, 0.7968], ["O", 0.0425, 0.9504, 0.7045], ["O", 0.6551, 0.9597, 0.8913], ["Ta", 0.1575, 0.6708, 0.6655], ["O", 0.9743, 0.4864, 0.9605], ["O", 0.0151, 0.2136, 0.6899], ["O", 0.3242, 0.6612, 0.8427], ["O", 0.407, 0.4635, 0.9246], ["Ta", 0.2107, 0.0123, 0.7867], ["Ta", 0.0151, 0.6572, 0.9366], ["O", 0.8737, 0.6802, 0.961], ["O", 0.7037, 0.264, 0.8271], ["O", 0.8122, 0.0486, 0.8453], ["O", 0.2845, 0.8933, 0.7994], ["O", 0.4869, 0.4815, 0.817], ["O", 0.6689, 0.7338, 0.899], ["O", 0.1343, 0.6047, 0.9144], ["O", 0.9916, 0.9729, 0.6412], ["O", 0.6615, 0.7716, 0.9609], ["O", 0.0715, 0.8226, 0.914], ["Nd", 0.6635, 0.5638, 0.9328], ["O", 0.8905, 0.8133, 0.8581], ["Ta", 0.4104, 0.2512, 0.8816], ["Ta", 0.4899, 0.153, 0.6655], ["Nd", 0.4054, 0.213, 0.7332], ["O", 0.0356, 0.8618, 0.7713], ["O", 0.395, 0.1364, 0.8521], ["O", 0.7701, 0.6209, 0.64], ["O", 0.5095, 0.3187, 0.6885], ["Nd", 0.8635, 0.7789, 0.8087], ["Nd", 0.4772, 0.5689, 0.8658], ["O", 0.4348, 0.4679, 0.7373], ["O", 0.6568, 0.8133, 0.6434], ["O", 0.3552, 0.1867, 0.6389]]}, "structure_after_r2scan": {"lattice_angstrom": [[9.567, 5.524, 0.0], [-9.567, 5.524, 0.0], [0.0, 0.0, 46.62]], "sites_fractional": [["Ga", 0.0045, 0.5034, 0.6011], ["Ga", 0.1673, 0.8332, 0.6022], ["Ga", 0.9961, 0.9945, 0.6033], ["Ga", 0.1677, 0.3313, 0.6002], ["Ga", 0.3341, 0.6736, 0.6056], ["Ga", 0.3345, 0.1685, 0.6019], ["Ga", 0.5007, 0.5036, 0.5905], ["Ga", 0.6662, 0.8359, 0.605], ["Ga", 0.4975, 0.0014, 0.6027], ["Ga", 0.668, 0.3313, 0.6035], ["Ga", 0.8309, 0.6636, 0.6043], ["Ga", 0.8348, 0.171, 0.6033], ["N", 0.1702, 0.6684, 0.5876], ["N", 0.3324, 0.0022, 0.588], ["N", 0.1652, 0.1637, 0.5884], ["N", 0.3318, 0.5037, 0.5885], ["N", 0.5002, 0.8352, 0.5893], ["N", 0.5022, 0.3353, 0.5872], ["N", 0.6689, 0.672, 0.5876], ["N", 0.8326, 0.0023, 0.5896], ["N", 0.6674, 0.1668, 0.5887], ["N", 0.8335, 0.4985, 0.5892], ["N", 0.9969, 0.8287, 0.5889], ["N", 0.0027, 0.3347, 0.5877], ["Ga", 0.1675, 0.6673, 0.5465], ["Ga", 0.3331, 0.9994, 0.5465], ["Ga", 0.1659, 0.1651, 0.5465], ["Ga", 0.3298, 0.5013, 0.5454], ["Ga", 0.5001, 0.8336, 0.5475], ["Ga", 0.5004, 0.3303, 0.5451], ["Ga", 0.6712, 0.6717, 0.5455], ["Ga", 0.8333, 0.0007, 0.5474], ["Ga", 0.6669, 0.1662, 0.5469], ["Ga", 0.8333, 0.5, 0.547], ["Ga", 1.0, 0.8327, 0.547], ["Ga", 0.9992, 0.3332, 0.5462], ["N", 0.0, 0.5, 0.5324], ["N", 0.1667, 0.8333, 0.5324], ["N", 0.0, 0.0, 0.5324], ["N", 0.1667, 0.3333, 0.5324], ["N", 0.3333, 0.6667, 0.5324], ["N", 0.3333, 0.1667, 0.5324], ["N", 0.5, 0.5, 0.5324], ["N", 0.6667, 0.8333, 0.5324], ["N", 0.5, 0.0, 0.5324], ["N", 0.6667, 0.3333, 0.5324], ["N", 0.8333, 0.6667, 0.5324], ["N", 0.8333, 0.1667, 0.5324], ["Ga", 0.0, 0.5, 0.4904], ["Ga", 0.1667, 0.8333, 0.4904], ["Ga", 0.0, 0.0, 0.4904], ["Ga", 0.1667, 0.3333, 0.4904], ["Ga", 0.3333, 0.6667, 0.4904], ["Ga", 0.3333, 0.1667, 0.4904], ["Ga", 0.5, 0.5, 0.4904], ["Ga", 0.6667, 0.8333, 0.4904], ["Ga", 0.5, 0.0, 0.4904], ["Ga", 0.6667, 0.3333, 0.4904], ["Ga", 0.8333, 0.6667, 0.4904], ["Ga", 0.8333, 0.1667, 0.4904], ["N", 0.1667, 0.6667, 0.4767], ["N", 0.3333, 1.0, 0.4767], ["N", 0.1667, 0.1667, 0.4767], ["N", 0.3333, 0.5, 0.4767], ["N", 0.5, 0.8333, 0.4767], ["N", 0.5, 0.3333, 0.4767], ["N", 0.6667, 0.6667, 0.4767], ["N", 0.8333, 1.0, 0.4767], ["N", 0.6667, 0.1667, 0.4767], ["N", 0.8333, 0.5, 0.4767], ["N", 0.0, 0.8333, 0.4767], ["N", 1.0, 0.3333, 0.4767], ["Ga", 0.1667, 0.6667, 0.4347], ["Ga", 0.3333, 1.0, 0.4347], ["Ga", 0.1667, 0.1667, 0.4347], ["Ga", 0.3333, 0.5, 0.4347], ["Ga", 0.5, 0.8333, 0.4347], ["Ga", 0.5, 0.3333, 0.4347], ["Ga", 0.6667, 0.6667, 0.4347], ["Ga", 0.8333, 1.0, 0.4347], ["Ga", 0.6667, 0.1667, 0.4347], ["Ga", 0.8333, 0.5, 0.4347], ["Ga", 0.0, 0.8333, 0.4347], ["Ga", 1.0, 0.3333, 0.4347], ["N", 0.0, 0.5, 0.421], ["N", 0.1667, 0.8333, 0.421], ["N", 0.0, 0.0, 0.421], ["N", 0.1667, 0.3333, 0.421], ["N", 0.3333, 0.6667, 0.421], ["N", 0.3333, 0.1667, 0.421], ["N", 0.5, 0.5, 0.421], ["N", 0.6667, 0.8333, 0.421], ["N", 0.5, 0.0, 0.421], ["N", 0.6667, 0.3333, 0.421], ["N", 0.8333, 0.6667, 0.421], ["N", 0.8333, 0.1667, 0.421], ["Ga", 0.0, 0.5, 0.379], ["Ga", 0.1667, 0.8333, 0.379], ["Ga", 0.0, 0.0, 0.379], ["Ga", 0.1667, 0.3333, 0.379], ["Ga", 0.3333, 0.6667, 0.379], ["Ga", 0.3333, 0.1667, 0.379], ["Ga", 0.5, 0.5, 0.379], ["Ga", 0.6667, 0.8333, 0.379], ["Ga", 0.5, 0.0, 0.379], ["Ga", 0.6667, 0.3333, 0.379], ["Ga", 0.8333, 0.6667, 0.379], ["Ga", 0.8333, 0.1667, 0.379], ["N", 0.1667, 0.6667, 0.3653], ["N", 0.3333, 1.0, 0.3653], ["N", 0.1667, 0.1667, 0.3653], ["N", 0.3333, 0.5, 0.3653], ["N", 0.5, 0.8333, 0.3653], ["N", 0.5, 0.3333, 0.3653], ["N", 0.6667, 0.6667, 0.3653], ["N", 0.8333, 1.0, 0.3653], ["N", 0.6667, 0.1667, 0.3653], ["N", 0.8333, 0.5, 0.3653], ["N", 0.0, 0.8333, 0.3653], ["N", 1.0, 0.3333, 0.3653], ["H", 0.3333, 1.0, 0.3434], ["H", 0.1667, 0.1667, 0.3434], ["H", 0.3333, 0.5, 0.3434], ["H", 0.5, 0.8333, 0.3434], ["H", 0.6667, 0.6667, 0.3434], ["H", 0.6667, 0.1667, 0.3434], ["H", 0.8333, 0.5, 0.3434], ["H", 0.0, 0.8333, 0.3434], ["H", 1.0, 0.3333, 0.3434], ["Ga", 0.9948, 0.4957, 0.9984], ["Ga", 0.1673, 0.8257, 0.0003], ["Ga", 0.0172, 0.0018, 0.0016], ["Ga", 0.1674, 0.3377, 0.0014], ["Ga", 0.333, 0.6655, 0.9981], ["Ga", 0.3102, 0.1536, 0.0007], ["Ga", 0.4986, 0.4967, 0.0071], ["Ga", 0.6667, 0.8233, 0.9968], ["Ga", 0.5033, 0.0003, 0.997], ["Ga", 0.6624, 0.3386, 0.998], ["Ga", 0.8398, 0.6662, 0.9995], ["Ga", 0.837, 0.1637, 0.9963], ["N", 0.1658, 0.6587, 0.0138], ["N", 0.3342, 0.9982, 0.0125], ["N", 0.1647, 0.1751, 0.0174], ["N", 0.3355, 0.5033, 0.0146], ["N", 0.5027, 0.8325, 0.0119], ["N", 0.4871, 0.3223, 0.013], ["N", 0.6699, 0.6615, 0.014], ["N", 0.8375, 0.9936, 0.0107], ["N", 0.6696, 0.1694, 0.011], ["N", 0.8308, 0.4981, 0.0141], ["N", 0.0044, 0.8313, 0.0146], ["N", 0.9974, 0.3315, 0.0131], ["Ga", 0.1661, 0.6647, 0.0552], ["Ga", 0.3342, 0.9992, 0.0549], ["Ga", 0.1662, 0.1679, 0.0576], ["Ga", 0.332, 0.5009, 0.0565], ["Ga", 0.5002, 0.8334, 0.0543], ["Ga", 0.4986, 0.3299, 0.0559], ["Ga", 0.6693, 0.6683, 0.0561], ["Ga", 0.834, 0.9997, 0.0541], ["Ga", 0.6675, 0.1671, 0.0539], ["Ga", 0.8335, 0.4998, 0.0553], ["Ga", 0.0007, 0.833, 0.056], ["Ga", 0.9987, 0.333, 0.0549], ["N", 0.0, 0.5, 0.0694], ["N", 0.1667, 0.8333, 0.0694], ["N", 0.0, 0.0, 0.0694], ["N", 0.1667, 0.3333, 0.0694], ["N", 0.3333, 0.6667, 0.0694], ["N", 0.3333, 0.1667, 0.0694], ["N", 0.5, 0.5, 0.0694], ["N", 0.6667, 0.8333, 0.0694], ["N", 0.5, 0.0, 0.0694], ["N", 0.6667, 0.3333, 0.0694], ["N", 0.8333, 0.6667, 0.0694], ["N", 0.8333, 0.1667, 0.0694], ["Ga", 0.0, 0.5, 0.1114], ["Ga", 0.1667, 0.8333, 0.1114], ["Ga", 0.0, 0.0, 0.1114], ["Ga", 0.1667, 0.3333, 0.1114], ["Ga", 0.3333, 0.6667, 0.1114], ["Ga", 0.3333, 0.1667, 0.1114], ["Ga", 0.5, 0.5, 0.1114], ["Ga", 0.6667, 0.8333, 0.1114], ["Ga", 0.5, 0.0, 0.1114], ["Ga", 0.6667, 0.3333, 0.1114], ["Ga", 0.8333, 0.6667, 0.1114], ["Ga", 0.8333, 0.1667, 0.1114], ["N", 0.1667, 0.6667, 0.1252], ["N", 0.3333, 1.0, 0.1252], ["N", 0.1667, 0.1667, 0.1252], ["N", 0.3333, 0.5, 0.1252], ["N", 0.5, 0.8333, 0.1252], ["N", 0.5, 0.3333, 0.1252], ["N", 0.6667, 0.6667, 0.1252], ["N", 0.8333, 1.0, 0.1252], ["N", 0.6667, 0.1667, 0.1252], ["N", 0.8333, 0.5, 0.1252], ["N", 0.0, 0.8333, 0.1252], ["N", 1.0, 0.3333, 0.1252], ["Ga", 0.1667, 0.6667, 0.1671], ["Ga", 0.3333, 1.0, 0.1671], ["Ga", 0.1667, 0.1667, 0.1671], ["Ga", 0.3333, 0.5, 0.1671], ["Ga", 0.5, 0.8333, 0.1671], ["Ga", 0.5, 0.3333, 0.1671], ["Ga", 0.6667, 0.6667, 0.1671], ["Ga", 0.8333, 1.0, 0.1671], ["Ga", 0.6667, 0.1667, 0.1671], ["Ga", 0.8333, 0.5, 0.1671], ["Ga", 0.0, 0.8333, 0.1671], ["Ga", 1.0, 0.3333, 0.1671], ["N", 0.0, 0.5, 0.1809], ["N", 0.1667, 0.8333, 0.1809], ["N", 0.0, 0.0, 0.1809], ["N", 0.1667, 0.3333, 0.1809], ["N", 0.3333, 0.6667, 0.1809], ["N", 0.3333, 0.1667, 0.1809], ["N", 0.5, 0.5, 0.1809], ["N", 0.6667, 0.8333, 0.1809], ["N", 0.5, 0.0, 0.1809], ["N", 0.6667, 0.3333, 0.1809], ["N", 0.8333, 0.6667, 0.1809], ["N", 0.8333, 0.1667, 0.1809], ["Ga", 0.0, 0.5, 0.2228], ["Ga", 0.1667, 0.8333, 0.2228], ["Ga", 0.0, 0.0, 0.2228], ["Ga", 0.1667, 0.3333, 0.2228], ["Ga", 0.3333, 0.6667, 0.2228], ["Ga", 0.3333, 0.1667, 0.2228], ["Ga", 0.5, 0.5, 0.2228], ["Ga", 0.6667, 0.8333, 0.2228], ["Ga", 0.5, 0.0, 0.2228], ["Ga", 0.6667, 0.3333, 0.2228], ["Ga", 0.8333, 0.6667, 0.2228], ["Ga", 0.8333, 0.1667, 0.2228], ["N", 0.1667, 0.6667, 0.2366], ["N", 0.3333, 1.0, 0.2366], ["N", 0.1667, 0.1667, 0.2366], ["N", 0.3333, 0.5, 0.2366], ["N", 0.5, 0.8333, 0.2366], ["N", 0.5, 0.3333, 0.2366], ["N", 0.6667, 0.6667, 0.2366], ["N", 0.8333, 1.0, 0.2366], ["N", 0.6667, 0.1667, 0.2366], ["N", 0.8333, 0.5, 0.2366], ["N", 0.0, 0.8333, 0.2366], ["N", 1.0, 0.3333, 0.2366], ["H", 0.3333, 1.0, 0.2584], ["H", 0.1667, 0.1667, 0.2584], ["H", 0.3333, 0.5, 0.2584], ["H", 0.5, 0.8333, 0.2584], ["H", 0.6667, 0.6667, 0.2584], ["H", 0.6667, 0.1667, 0.2584], ["H", 0.8333, 0.5, 0.2584], ["H", 0.0, 0.8333, 0.2584], ["H", 1.0, 0.3333, 0.2584], ["O", 0.1755, 0.3297, 0.6411], ["Nd", 0.9949, 0.2768, 0.8653], ["O", 0.6476, 0.7855, 0.8408], ["O", 0.8529, 0.1613, 0.957], ["O", 0.631, 0.318, 0.6418], ["O", 0.287, 0.5403, 0.785], ["Nd", 0.8299, 0.4903, 0.8622], ["O", 0.2942, 0.7605, 0.6984], ["O", 0.8425, 0.5445, 0.9128], ["O", 0.7995, 0.2838, 0.8842], ["Nd", 0.6239, 0.4105, 0.7993], ["O", 0.0357, 0.5088, 0.6403], ["O", 0.4901, 0.015, 0.6418], ["Nd", 0.5296, 0.8681, 0.6757], ["O", 0.1079, 0.3439, 0.9105], ["O", 0.3527, 0.6306, 0.8994], ["O", 0.6128, 0.1268, 0.7586], ["O", 0.7849, 0.9316, 0.786], ["O", 0.6082, 0.6309, 0.6949], ["Nd", 0.2648, 0.5805, 0.7359], ["Ta", 0.0352, 0.3436, 0.6611], ["O", 0.312, 0.9969, 0.75], ["Ta", 0.638, 0.5787, 0.7357], ["Nd", 0.7836, 0.1739, 0.7163], ["Nd", 0.836, 0.8103, 0.6782], ["O", 0.4395, 0.8076, 0.7567], ["O", 0.2437, 0.1419, 0.908], ["Nd", 0.0437, 0.1384, 0.9351], ["O", 0.656, 0.6513, 0.7729], ["O", 0.1684, 0.7931, 0.962], ["O", 0.1781, 0.1565, 0.7615], ["O", 0.5168, 0.1949, 0.9072], ["O", 0.1155, 0.4922, 0.6896], ["Ta", 0.2237, 0.6965, 0.8747], ["O", 0.334, 0.6804, 0.6448], ["O", 0.6394, 0.4163, 0.7478], ["O", 0.9072, 0.1909, 0.7545], ["O", 0.5841, 0.4456, 0.8801], ["Nd", 0.1197, 0.9666, 0.8692], ["O", 0.1342, 0.7749, 0.8542], ["O", 0.6441, 0.3773, 0.9605], ["O", 0.3499, 0.8757, 0.8942], ["O", 0.0169, 0.6881, 0.686], ["O", 0.5468, 0.9667, 0.8072], ["Nd", 0.9328, 0.002, 0.745], ["Nd", 0.5867, 0.1006, 0.8615], ["O", 0.3953, 0.2147, 0.7897], ["Nd", 0.524, 0.8308, 0.9275], ["O", 0.8308, 0.712, 0.7269], ["Nd", 0.0899, 0.7922, 0.7299], ["Nd", 0.1542, 0.1218, 0.6718], ["O", 0.1214, 0.048, 0.8204], ["O", 0.0422, 0.3301, 0.816], ["O", 0.1616, 0.0604, 0.969], ["Ta", 0.4514, 0.9676, 0.7727], ["Ta", 0.7697, 0.9121, 0.8714], ["O", 0.0527, 0.5133, 0.8594], ["Nd", 0.3093, 0.9948, 0.9325], ["Nd", 0.7581, 0.2905, 0.932], ["O", 0.5762, 0.092, 0.6925], ["Nd", 0.7934, 0.1414, 0.7975], ["O", 0.7447, 0.9583, 0.7065], ["Nd", 0.562, 0.4852, 0.6578], ["Nd", 0.2586, 0.3342, 0.8061], ["O", 0.1105, 0.625, 0.7576], ["Nd", 0.1204, 0.5737, 0.8075], ["Ta", 0.2649, 0.4875, 0.9302], ["O", 0.8644, 0.2212, 0.642], ["O", 0.8406, 0.582, 0.8165], ["O", 0.2982, 0.334, 0.8624], ["O", 0.4988, 0.996, 0.9575], ["O", 0.3278, 0.0884, 0.6919], ["O", 0.3306, 0.6364, 0.9588], ["O", 0.1771, 0.815, 0.6405], ["O", 0.9514, 0.0504, 0.89], ["O", 0.1881, 0.3462, 0.9624], ["Nd", 0.5224, 0.7292, 0.7979], ["O", 0.036, 0.9598, 0.7054], ["O", 0.6579, 0.9793, 0.8927], ["Ta", 0.1595, 0.6778, 0.6675], ["O", 0.9672, 0.493, 0.9596], ["O", 0.0083, 0.2187, 0.6907], ["O", 0.3233, 0.6699, 0.8431], ["O", 0.4121, 0.4531, 0.9239], ["Ta", 0.2127, 0.0308, 0.7877], ["Ta", 0.013, 0.668, 0.9354], ["O", 0.8707, 0.689, 0.9608], ["O", 0.6989, 0.287, 0.8287], ["O", 0.8022, 0.0694, 0.8458], ["O", 0.2914, 0.9187, 0.8004], ["O", 0.4865, 0.5021, 0.8179], ["O", 0.6632, 0.7468, 0.8982], ["O", 0.1269, 0.6169, 0.9126], ["O", 0.9916, 0.9762, 0.642], ["O", 0.6426, 0.7657, 0.9595], ["O", 0.0726, 0.8376, 0.9139], ["Nd", 0.6665, 0.5823, 0.9314], ["O", 0.8902, 0.836, 0.8577], ["Ta", 0.4085, 0.2663, 0.8849], ["Ta", 0.489, 0.162, 0.6679], ["Nd", 0.4061, 0.2368, 0.7353], ["O", 0.0346, 0.8796, 0.7724], ["O", 0.3852, 0.1393, 0.857], ["O", 0.7782, 0.6353, 0.6418], ["O", 0.5404, 0.3334, 0.6912], ["Nd", 0.8648, 0.8, 0.8093], ["Nd", 0.4806, 0.5798, 0.865], ["O", 0.4276, 0.4714, 0.7356], ["O", 0.659, 0.8231, 0.6438], ["O", 0.3535, 0.1954, 0.6408]]}, "definitions": "The barrier for holes is the channel's valence edge less the insulator's, and that for electrons is the insulator's conduction edge less the channel's. By our own rule, the glass's valence edge passes over one filled level for every 20 anions, which in oxides usually puts it 0.2 to 0.7 eV under the highest, and with nitrogen can put it further. Its conduction edge passes over up to as many empty levels that are spread over fewer than ten atoms.", "notes_on_the_results": {"known_limit": "Against 12 measured cases on GaN and SiC, ten of this method's conduction edges were within about 0.8 eV, as often high as low. MgO's was about 3 eV too low, and that of an oxide of Al and Ti 1.5 eV too high. So a change in the barrier for electrons between insulators was no better than predicting none. Where our DFT code holds a lanthanide's 4f shell in the core, it uses pslibrary's PAW files with an added f projector. That projector was set by agreement with VASP, so a repeat in VASP isn't wholly independent. "}, "run_times": ["r²SCAN and HSE06 on the channel's crystal in our DFT code (4 atoms): 11 s on 16 vCPUs (Intel Xeon).", "melt, quench and vibrations of the glass with PET-MAD, 6 runs (95 atoms): 1,737 to 1,846 s each on 4 vCPUs (AMD EPYC).", "r²SCAN relaxation of the glass in our DFT code, 6 runs (95 atoms): 216 to 646 s each on 16 vCPUs (AMD EPYC, Intel Xeon).", "levels of the glass in our DFT code, once with HSE06 and twice with dielectric-dependent PBE0, 6 runs (95 atoms): 263 to 421 s each on 16 vCPUs (AMD EPYC, Intel Xeon).", "melt and quench of the insulator on the channel with PET-MAD, 10 runs (278 atoms): 672 to 1,370 s each on 16 vCPUs (AMD EPYC, Intel Xeon).", "r²SCAN relaxation of the stack in our DFT code, 10 runs (368 atoms): 558 to 1,104 s each on 16 vCPUs (AMD EPYC, Intel Xeon)."]}